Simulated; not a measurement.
{"formula": "BaZnF4", "space_group": "Pnma", "property": "relaxed structure and formation energy", "method": {"name": "r²SCAN", "program": "dft", "known_error": "On oxides and halides in our tests, it missed measured formation enthalpies by 0.07 eV per atom and volumes by 1% on average. Its competing phases and elements may have used any of our builds. Put on one zero, their energies agreed within 0.13 meV per atom in nine of ten, but about one magnetic run in fifty ended in another state."}, "notes": ["The hull is built from a list of measured and predicted phases of these elements, in the same method. Most of those were relaxed by a learned potential and then loosely by DFT, which in a few left the potential's cell as it was.", "A label such as F1 counts that element's sites, in the structure's order.", "The formation energy is relative to bcc Ba, hcp Zn and F₂ molecules.", "The gap of a halide in r²SCAN is typically 25 to 35% too narrow, by our tests."], "values": {"formation_energy_eV_per_atom": -3.403, "energy_above_hull_meV_per_atom": 8, "cohesive_energy_eV_per_atom": 4.57, "band_gap_eV": 5.34, "gap_is_direct": false, "least_direct_gap_eV": 5.41, "density_g_per_cm3": 5.23, "volume_Å3_per_atom": 14.76, "magnetic_order": "none", "dimensions_of_bonding": 3, "is_polar": false, "nearest_neighbours_Å": {"Zn–F": 1.95, "Ba–F": 2.65}, "neighbours": {"Ba": "11 F (9 at 2.65 to 2.88 and 2 at 3.24 to 3.31 Å) [2 more F at 3.86 Å]", "Zn": "6 F at 1.95 to 2.12 Å [ZnF₆ octahedron, angles 78 to 98°]", "F1": "1 Zn at 1.99 Å and 3 Ba (2 at 2.65 and 1 at 2.88 Å)", "F2": "2 Zn at 1.95 and 2.08 Å (148° apart) and 2 Ba at 2.88 Å", "F3": "2 Zn at 2.12 Å (173° apart) and 3 Ba (1 at 2.84, 1 at 3.24 and 1 at 3.31 Å)", "F4": "1 Zn at 1.96 Å and 3 Ba at 2.68 Å"}, "shortest_distances_of_other_pairs_Å": {"Ba–Zn": 3.53, "Zn–Zn": 3.87}, "lowest_mixture_of_other_formulas": [{"formula": "Ba6Zn7F26", "space_group": "C2/m", "share_of_atoms": 0.929, "formation_energy_eV_per_atom": -3.351, "structure_is_from": "the Materials Project"}, {"formula": "BaF2", "space_group": "Fm-3m", "share_of_atoms": 0.071, "formation_energy_eV_per_atom": -4.183, "structure_is_from": "the Materials Project"}], "energy_above_that_mixture_meV_per_atom": 8}, "measured": ["Measured on BaZnF4 (Cmc21): volume 14.79 Å³/atom (50 K, diffraction).", "Measured on BaZnF4 (Cmc21): volume 14.85 Å³/atom (295 K, diffraction).", "Measured on BaZnF4 (Cmc21): volume 14.93 Å³/atom (290 K, diffraction)."], "structure": {"cell": {"a": 5.763, "b": 4.24, "c": 14.493}, "sites": [["Ba", "4c", 0.2494, 0.25, 0.1029], ["Zn", "4c", 0.2823, 0.25, 0.8393], ["F", "4c", 0.0167, 0.25, 0.9267], ["F", "4c", 0.1054, 0.25, 0.7245], ["F", "4c", 0.2132, 0.25, 0.3306], ["F", "4c", 0.4928, 0.25, 0.9455]], "relaxed_in": "r²SCAN", "before_relaxation": {"source": "a calculated one from the Open Quantum Materials Database", "space_group": "P2_1/c", "cell": {"a": 4.02, "b": 5.823, "c": 14.052, "beta": 106.16}, "sites": [["Ba", "4e", 0.1166, 0.1326, 0.3666], ["Zn", "4e", 0.3871, 0.1189, 0.1338], ["F", "4e", 0.0841, 0.6266, 0.3358], ["F", "4e", 0.299, 0.6432, 0.5471], ["F", "4e", 0.308, 0.1006, 0.5576], ["F", "4e", 0.497, 0.6304, 0.7475]]}}, "notes_on_the_results": {"notes": ["DFT reaches this structure both by itself and after a learned potential has taken the relaxation's first steps. No distortion of lower symmetry was looked for, except any that an order of spins or orbitals brings, so the crystal may be unstable against one.", "The crystal's relaxation began in space group P2_1/c with 24 atoms in the primitive cell, and ended within 0.03 Å of the higher symmetry of space group Pnma.", "Through its 11 F, Ba shares faces with 2 Ba and 2 Zn, edges with 6 Ba and 5 Zn, and corners with 2 Ba. Through its 6 F, Zn shares faces with 2 Ba, edges with 5 Ba, and corners with 4 Zn (Zn–F–Zn 148 to 173°).", "Another structure of this formula, a measured one (COD 2104455) in space group Cmc2_1, lies 6 meV per atom below the crystal. That structure has a formation energy of −3.408 eV per atom and 14.8 Å³ per atom, and is listed with 12 atoms in its primitive cell. On its own mesh of k-points, that structure's gap is 5.4 eV in r²SCAN.", "No moments survive from a start with parallel spins.", "The band gap is indirect, from a point near k = (0, 0.48, 0) to Γ. The least direct gap lies at Γ. Here k is in the reciprocal axes of the conventional cell."]}, "run_times": {"relaxation_and_ground_state": ["The learned potential PET-MAD, first guess at the structure, which DFT may not use (24 atoms): 24 s on 4 vCPUs (AMD EPYC).", "r²SCAN single point, 2 runs (24 atoms, spin-polarised): 34 s (30 k-points) and 36 s (24 k-points) on 4 vCPUs (Intel Xeon).", "r²SCAN single point (24 atoms, 112 k-points): 13 s on 16 vCPUs (Intel Xeon).", "r²SCAN relaxation, 3 runs (24 atoms): from 8 s (18 k-points, 2 steps) to 21 s (24 k-points, 10 steps) on 16 vCPUs (Intel Xeon), summing to 50 s.", "r²SCAN single point with band energies (24 atoms, 24 k-points, bands at 58 k-points): 19 s on 16 vCPUs (Intel Xeon).", "r²SCAN single point with band energies (24 atoms, 24 k-points, bands at 16 k-points): 30 s on 4 vCPUs (Intel Xeon).", "Together these used 30 vCPU-minutes."]}}